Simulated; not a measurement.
{"formula": "ScCo4Sn6", "space_group": "I-42m", "property": "orbital make-up of the electronic states", "method": {"name": "r²SCAN, with Löwdin's projections of the states", "program": "our DFT code", "known_error": "In our tests on 61 crystals, our DFT code and VASP agreed within 0.05 eV on a centre and 1 point on a share nine times in ten, but another choice of orbitals often changes a share by 10 to 60% of itself, and typically moves a centre by 0.1 eV, or by 0.3 for an early metal's d and 0.7 for a metal's p."}, "notes": ["Our DFT code projects the states on free atoms' orbitals, made orthogonal by Löwdin's method, and our own script averages over energy, so counts and shares are approximate.", "A shell's centre is the mean energy of the middle 80% of its filled states, over all its element's atoms, and its marks are the means around their 10% and 90% points. Its count includes its share of the bonds, so a formally empty shell has one too.", "Energies are from the Fermi level, and states are counted down to −12 eV, or −17 for Sc 3d, Sn 5s and Sn 5p. A shell may have gaps between its marks, so its centre is a mean and needn't be a level. Weight in a distant band can pull a mark far out, and the centre too.", "Densities of states are of both spins, and are converged to about 5%, except beside narrow peaks and in dips. Those at the Fermi level are averaged over about 0.1 eV, so beside a steep edge they take in its tail.", "The rest of the states lies in shells that aren't named, such as most elements' outer s, or in no orbital, as between the atoms. Most metals' empty p shells aren't projected on, so their neighbours' counts and shares take in part of that weight.", "The d shell of Sc is wide enough to take in part of the neighbours' states, so its weight in the filled states and at the Fermi level can be too high.", "These states are calculated without spin–orbit coupling, which would split Sn 5p.", "The remaining notes are on the crystal's structure and ground state.", "r²SCAN puts the magnetic metals Cr, Fe and Co too low in energy beside many of their compounds, so one that has been made can seem unstable, most of all where that element is among its competing phases. r²SCAN puts grey tin, the reference for Sn, about 0.1 eV per atom too far below white tin, the metal (against the real difference in Mehl et al., arXiv:2010.07168). So a metal's formation energy can be about 0.1 eV too high for each Sn atom, as our fit to measured intermetallics also finds, with a wide scatter. That changes its energy above the hull only where elemental Sn is a competing phase."], "caution": "The crystal's structure or ground state is in some doubt; see the notes after the results.", "structure": {"cell": {"a": 6.589, "c": 9.313}, "sites": [["Sc", "2a", 0, 0, 0], ["Co", "8i", 0.177, 0.177, 0.4284], ["Sn", "4c", 0, 0.5, 0], ["Sn", "8i", 0.1675, 0.1675, 0.7115]], "relaxed_in": "r²SCAN", "starting_structure": "a calculated one from the Open Quantum Materials Database"}, "values": {"filled_shells": {"Sc 3d": {"electrons_per_atom": 1.8, "centre_eV": -2.2, "lower_mark_eV": -6.2, "upper_mark_eV": -0.4}, "Co 3d": {"electrons_per_atom": 8.1, "centre_eV": -1.83, "lower_mark_eV": -3.5, "upper_mark_eV": -0.8}, "Sn 5s": {"electrons_per_atom": 1.4, "centre_eV": -7.93, "lower_mark_eV": -10.6, "upper_mark_eV": -3.7}, "Sn 5p": {"electrons_per_atom": 2.7, "centre_eV": -3.81, "lower_mark_eV": -8.2, "upper_mark_eV": -1.3}}, "states_at_the_fermi_level_per_eV_per_atom": 0.42, "mean_states_per_eV_per_atom_in_ranges_from_the_fermi_level": {"−1.5 to 0 eV": 0.98, "−0.3 to 0 eV": 0.5, "0 to 0.3 eV": 0.43, "0 to 1.5 eV": 0.64}, "shares_at_the_fermi_level_percent": {"Co 3d": 59, "Sn 5p": 23, "Sc 3d": 12, "Sn 5s": 3, "the rest": 3}, "states_at_the_fermi_level_per_eV_per_atom_of_its_element": {"Sc 3d": 0.55, "Co 3d": 0.67, "Sn 5s": 0.023, "Sn 5p": 0.18}}, "ground_state": {"method": "r²SCAN", "program": "our DFT code", "energy_above_hull_meV_per_atom": 56, "magnetic_order": "ferromagnetic"}, "notes_on_the_results": {"notes": ["Within 1.5 eV of the Fermi level the density of states, per eV and atom and averaged over about 0.1 eV, is highest (2.22) at −1.35 eV. It stays above half of that from −2.48 to −0.93 eV, which reaches beyond those 1.5 eV. Within 1.5 eV of the Fermi level it is lowest (0.25) at −0.50 eV.", "The remaining notes are on the crystal's structure and ground state.", "DFT often gives a metal weak moments that the real one lacks, so this one's may not be real."]}, "run_times": {"this_property": ["Our DFT code, r²SCAN single point with density of states (11 atoms, 8×8×8 k-mesh, 14×14×14 k-mesh for the density of states, spin-polarised): 2.2 min on 16 vCPUs (AMD EPYC)."]}}